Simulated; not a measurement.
{"material": "Hf0.25Zr0.75O2 with Ca on 6.25% of the cation sites and compensating vacancies on 3.12% of the O sites, stress-free", "series": ["Fluorite oxides with 2 Ca on cation sites and 2 anion vacancies, in a cell of 32 formula units, stress-free: the host changes", "Hf0.25Zr0.75O2 with 2 X on cation sites and 2 anion vacancies, in a cell of 32 formula units, stress-free: the element X changes", "Hf0.25Zr0.75O2 with n Ca on cation sites and n anion vacancies, in a cell of 32 formula units, stress-free: the number n changes"], "method": "Plane-wave PAW DFT in our DFT code, with static nuclei, in a neutral periodic cell of 32 formula units, Zr23Hf7Ca2O62. Structures were searched with the learned potential PET-MAD, which also proposed the steps, and relaxed on r²SCAN+rVV10's forces at the k-point (¼, ¼, ¼). Values in r²SCAN, PBEsol and LDA are each relaxed again in that functional, on its own lattice, and HSE06's are single points on the r²SCAN+rVV10 structures. Energies, gaps and charges are taken on four k-points that include Γ, after a search for lower electronic states, which also tries spin in the main method, and in the others if the gap is narrow. A gap is between the last filled and the first empty level there, a defect's included. The smooth cutoff is centred at 570 eV, or 510 eV in HSE06. The cell's edges are free and its angles held. The polar phase's long axis is a, its polar and spacer layers alternate along b, and its polar axis is c. Space groups are those of the pure oxides. The starting state was tested for a plateau by relaxing its atoms further, towards 0.001 eV/Å, and then its cell if they moved, and any fall of over 0.5 meV per formula unit was kept. The reversed states and any minimum on a route weren't tested so. The cations are in one fixed quasi-random arrangement. Coordinations are Hoppe's effective ones, with their weighted bond lengths. The dopants' and vacancies' sites aren't searched again in the reversed state, so it can differ in energy. Uniform reversal is a climbing elastic band on which the rows of anions along c are held in step, as is the ions' net shift along a and b. The atoms are otherwise free. A barrier is its top over the starting state. That top wasn't tested for a second unstable direction, so a lower way may lie beside it. The polarisation is half the charge that a reversal moves along c, by Berry phases. Those phases, and the images' and the reversed state's energies, are at (¼, ¼, ¼). The steepest slope is the field along c at which the band's own path would run downhill throughout. Nothing is relaxed in a field, so it only estimates the intrinsic coercive field. Real films switch by nuclei and moving walls, at lower fields. The free path holds no atoms, and its barrier depends on the cell's size. It was searched with PET-MAD, on which its way between the saddles rests. The other methods have only the saddle that is highest in the main one.", "known_errors": ["The checks against measurements give mean differences, for r²SCAN+rVV10 unless another method is named. Our marks were set beforehand. A value's is in brackets, and changes between compositions or stresses have to be within 50% of their size, with 80% going the right way.", "The polarisation by the tetragonal route, against spontaneous ones inferred from Y-doped HfO2 films: 12% off on 3 values (mark 20%). This met our marks.", "That polarisation, against √3 times the remanent one of (111) HfO2 films with Ce, Y or Zr: 2.1 times as large on 5 values (mark 20%); the changes are 46% off; 2 of 2 go the right way. This missed our marks. A remanent value counts only the part of a film that is polar and switches.", "The steepest slope of a uniform reversal's energy against its polarisation, on the route where it's least, against the coercive fields along c of (111) HfO2 films with Ce, Y or Zr: 7.7 times as large on 5 values (mark 50%). This missed our marks. Films switch by nuclei and moving walls.", "Barriers have no measured values. Other dopants weren't checked, nor the effects of vacancies or strain.", "VASP's r²SCAN+rVV10 differs by 4% on 22 barriers (of 74 meV per formula unit on average).", "In undoped crystals, on 24 barriers (of 106 meV per formula unit on average), the differences from the RPA are 5% for r²SCAN+rVV10, 7% for r²SCAN, 5% for PBEsol, 9% for LDA and 12% for HSE06.", "The free path is searched twice, the second time harder, and the lower sound one is kept. ", "Our DFT code warns that the Berry phases' mesh is coarse, but 2×2×4 k-points changed 15 polarisations by 0.3% at most.", "Another quasi-random arrangement of the dopants changed 48 uniform barriers by 11% on average, and 37 meV per formula unit at most."], "starting_state": {"r²SCAN+rVV10": {"a_b_c_A": [5.267, 5.055, 5.114], "volume_per_cation_site_A3": 34.05, "by_element": {"Ca": {"coordination": 5.9, "bond_A": 2.31, "bader_charge_e": 1.58}, "Zr": {"coordination": 6.5, "bond_A": 2.139, "bader_charge_e": 2.68}, "Hf": {"coordination": 6.6, "bond_A": 2.125, "bader_charge_e": 2.72}, "O": {"coordination": 3.3, "bond_A": 2.14, "bader_charge_e": -1.35}}, "mean_anion_shifts_from_fluorite_A": {"tetragonal_along_a": 0.337, "polar_along_c": 0.264, "antipolar_along_c": 0.261}}, "gap_eV": {"r²SCAN+rVV10": 3.91, "HSE06": 5.05}}, "uniform_reversal": {"by the tetragonal structure": {"motion": "The threefold oxygens go back through their fluorite sites, and the same layers end polar.", "no_band_to_a_reversed_state": "In r²SCAN+rVV10 the reversed state relaxed to a structure nearer to the tetragonal phase. It ended 0.34 Å rms from the pure tetragonal phase, with 3 atoms over 0.7 Å from its sites, and 21% of the way to the antipolar phase.", "r²SCAN+rVV10": {"tetragonal_minimum": "a distorted one, in which only 49% of the Hf and Zr that could have eight bonds keep them", "anions'_mean_travel_against_the_cations_A": 0.241, "effective_charge_of_an_anion_over_that_travel_e": -1.99, "images": {"charge_switched_uC_per_cm2": [0.0, 7.1, 13.8, 24.2, 31.8, 38.5, 43.9], "energy_meV_per_formula_unit": [0.0, 12.5, 22.4, 26.3, 21.0, 8.4, 2.2], "largest_force_left_eV_per_A": 0.08}}, "top": {"r²SCAN+rVV10": {"a_b_c_A": [5.207, 5.092, 5.112], "volume_per_cation_site_A3": 33.89, "by_element": {"Ca": {"coordination": 6.9, "bond_A": 2.374, "bader_charge_e": 1.59}, "Zr": {"coordination": 6.5, "bond_A": 2.139, "bader_charge_e": 2.69}, "Hf": {"coordination": 6.5, "bond_A": 2.128, "bader_charge_e": 2.73}, "O": {"coordination": 3.3, "bond_A": 2.142, "bader_charge_e": -1.36}}, "mean_anion_shifts_from_fluorite_A": {"tetragonal_along_a": 0.295, "polar_along_c": 0.128, "antipolar_along_c": 0.115}}, "gap_eV": {"r²SCAN+rVV10": 4.25, "HSE06": 5.39}}}, "with the layers changing roles": {"motion": "The spacer layers turn polar as the polar ones turn into spacers. Halfway is the Pbcn structure, or the tetragonal one where the antipolar shift vanishes.", "barrier_meV_per_formula_unit": {"r²SCAN+rVV10": 47.7, "r²SCAN": 46.5, "PBEsol": 46.9, "LDA": 46.9, "HSE06": 45.9}, "polarisation_uC_per_cm2": {"r²SCAN+rVV10": 43.8, "r²SCAN": 42.0, "PBEsol": 44.3, "LDA": 46.0}, "steepest_slope_as_a_field_there_and_back_MV_per_cm": {"r²SCAN+rVV10": [8.2, 2.8], "r²SCAN": [7.0, 2.8], "PBEsol": [7.8, 2.4], "LDA": [10.8, 4.8]}, "reversed_state's_energy_meV_per_formula_unit": {"r²SCAN+rVV10": 41.5, "r²SCAN": 39.6, "PBEsol": 41.9, "LDA": 44.8}, "antipolar_shift_near_halfway_A": {"r²SCAN+rVV10": 0.04, "r²SCAN": 0.04, "PBEsol": 0.04, "LDA": 0.02}, "r²SCAN+rVV10": {"anions'_mean_travel_against_the_cations_A": 0.485, "effective_charge_of_an_anion_over_that_travel_e": -1.98, "images": {"charge_switched_uC_per_cm2": [0.0, 2.2, 4.8, 7.6, 10.5, 13.6, 16.9, 20.5, 24.3, 28.1, 32.2, 35.7, 39.6, 45.1, 49.4, 53.5, 57.6, 61.4, 64.9, 68.4, 71.8, 75.1, 78.3, 81.4, 84.5, 87.6], "energy_meV_per_formula_unit": [0.0, 0.8, 3.1, 6.7, 10.9, 15.1, 18.7, 21.1, 22.5, 22.8, 22.0, 20.1, 18.2, 18.2, 22.1, 28.5, 35.5, 41.2, 45.4, 47.4, 47.8, 47.2, 45.8, 43.9, 42.3, 41.5], "largest_force_left_eV_per_A": 0.07}}, "top": {"r²SCAN+rVV10": {"a_b_c_A": [5.241, 5.1, 5.105], "volume_per_cation_site_A3": 34.12, "by_element": {"Ca": {"coordination": 6.3, "bond_A": 2.315, "bader_charge_e": 1.58}, "Zr": {"coordination": 6.3, "bond_A": 2.136, "bader_charge_e": 2.69}, "Hf": {"coordination": 6.1, "bond_A": 2.109, "bader_charge_e": 2.72}, "O": {"coordination": 3.3, "bond_A": 2.138, "bader_charge_e": -1.35}}, "mean_anion_shifts_from_fluorite_A": {"tetragonal_along_a": 0.298, "polar_along_c": -0.129, "antipolar_along_c": 0.155}}, "gap_eV": {"r²SCAN+rVV10": 4.07, "HSE06": 5.18}}}, "across the cation planes": {"motion": "The threefold oxygens go on through a plane of cations, by the Pbcm structure. That moves charge the opposite way to the other two routes.", "barrier_meV_per_formula_unit": {"r²SCAN+rVV10": 133.7, "r²SCAN": 142.8, "PBEsol": 134.9, "LDA": 134.8, "HSE06": 159.4}, "polarisation_uC_per_cm2": {"r²SCAN+rVV10": 63.9, "r²SCAN": 64.7, "PBEsol": 63.7, "LDA": 64.0}, "steepest_slope_as_a_field_there_and_back_MV_per_cm": {"r²SCAN+rVV10": [16.8, 16.8], "r²SCAN": [17.5, 17.5], "PBEsol": [17.2, 17.1], "LDA": [17.5, 17.4]}, "reversed_state's_energy_meV_per_formula_unit": {"r²SCAN+rVV10": 0.3, "r²SCAN": 0.5, "PBEsol": 0.1, "LDA": 0.3}, "r²SCAN+rVV10": {"anions'_mean_travel_against_the_cations_A": 0.706, "effective_charge_of_an_anion_over_that_travel_e": -1.98, "images": {"charge_switched_uC_per_cm2": [0.0, 7.6, 17.8, 30.5, 46.4, 64.3, 81.6, 97.1, 109.8, 120.1, 127.7], "energy_meV_per_formula_unit": [0.0, 6.9, 35.6, 79.5, 118.1, 133.7, 119.0, 80.6, 36.0, 7.6, 0.3], "largest_force_left_eV_per_A": 0.04}}, "top": {"r²SCAN+rVV10": {"a_b_c_A": [5.302, 5.007, 5.037], "volume_per_cation_site_A3": 33.43, "by_element": {"Ca": {"coordination": 5.2, "bond_A": 2.295, "bader_charge_e": 1.59}, "Zr": {"coordination": 6.1, "bond_A": 2.126, "bader_charge_e": 2.67}, "Hf": {"coordination": 6.0, "bond_A": 2.104, "bader_charge_e": 2.71}, "O": {"coordination": 3.1, "bond_A": 2.115, "bader_charge_e": -1.35}}, "mean_anion_shifts_from_fluorite_A": {"tetragonal_along_a": 0.34, "polar_along_c": 0.61, "antipolar_along_c": 0.61}}, "gap_eV": {"r²SCAN+rVV10": 3.75, "HSE06": 4.81}}}}, "easiest_uniform_route": {"r²SCAN+rVV10": "with the layers changing roles", "r²SCAN": "with the layers changing roles", "PBEsol": "with the layers changing roles", "HSE06": "with the layers changing roles"}, "lowest_free_path_found": {"search": "PET-MAD relaxed 8 paths, towards 2 reversed states. The one that was kept, by its r²SCAN+rVV10 top, began as the route across the cation planes, taken by single rows of oxygen. It has 8 high summits in PET-MAD, of which r²SCAN+rVV10 refined 1.", "barrier_meV_per_formula_unit": {"r²SCAN+rVV10": 26.7, "r²SCAN": 31.6, "PBEsol": 28.0, "LDA": 27.0, "HSE06": 37.0}, "PET-MAD": {"deepest_well_on_the_way_under_both_polar_states_meV_per_formula_unit": 12}, "r²SCAN+rVV10": {"barrier_eV_per_cell": 0.85, "barrier_over_the_lowest_uniform_one": 0.56, "rows_of_oxygen_at_the_top": {"under a fifth of the way": 2, "on their way": 2, "over four fifths of the way": 4}}, "top": {"r²SCAN+rVV10": {"a_b_c_A": [5.257, 5.019, 5.11], "volume_per_cation_site_A3": 33.71, "by_element": {"Ca": {"coordination": 5.7, "bond_A": 2.308, "bader_charge_e": 1.59}, "Zr": {"coordination": 6.5, "bond_A": 2.139, "bader_charge_e": 2.68}, "Hf": {"coordination": 6.6, "bond_A": 2.126, "bader_charge_e": 2.72}, "O": {"coordination": 3.3, "bond_A": 2.138, "bader_charge_e": -1.35}}, "mean_anion_shifts_from_fluorite_A": {"tetragonal_along_a": 0.326, "polar_along_c": 0.735, "antipolar_along_c": 0.735}}, "gap_eV": {"r²SCAN+rVV10": 3.91, "HSE06": 5.04}}}, "changes": {"from": "Hf0.25Zr0.75O2, stress-free", "the barrier to uniform reversal with the layers changing roles, in meV per formula unit": "Not compared, as the two cases' bands pass by different structures halfway.", "the barrier to uniform reversal across the cation planes, in meV per formula unit": {"r²SCAN+rVV10": -4.9, "r²SCAN": -9.2, "PBEsol": -8.7, "LDA": -4.7, "HSE06": -13.2, "methods_agree_on_the_sign": "yes"}, "the barrier on the lowest free path found, in meV per formula unit": {"r²SCAN+rVV10": -24.4, "r²SCAN": -18.5, "PBEsol": -21.3, "LDA": -18.7, "HSE06": -12.4, "methods_agree_on_the_sign": "yes", "note": "The two paths lead to different reversed states, by different routes, which the methods can rank differently. The two paths differ in kind, as only one has its rows in step at its top."}, "the polarisation that reverses across the cation planes, in μC/cm²": {"r²SCAN+rVV10": -3.0, "r²SCAN": -3.5, "PBEsol": -2.9, "LDA": -2.4, "methods_agree_on_the_sign": "yes"}}, "r²SCAN+rVV10_structure_at_the_top_with_the_layers_changing_roles": {"cell_A": [[10.483, 0.0, 0.0], [0.0, 10.201, 0.0], [0.0, 0.0, 10.21]], "fractional_positions": {"Ca": "0.0057 0.9932 0.0258; 0.2419 0.4990 0.2728", "Zr": "0.0120 0.0014 0.5273; 0.9849 0.2525 0.2757; 0.0109 0.4940 0.0335; 0.0170 0.4881 0.5202; 0.9864 0.7545 0.2792; 0.0114 0.7342 0.7513; 0.2346 0.9919 0.2807; 0.2384 0.9907 0.7759; 0.2375 0.2267 0.0064; 0.2635 0.2600 0.5248; 0.2404 0.4972 0.7849; 0.2581 0.7602 0.0342; 0.5070 0.0104 0.0276; 0.5081 0.0020 0.5272; 0.5066 0.4968 0.5247; 0.4889 0.7577 0.2820; 0.4913 0.7604 0.7730; 0.7426 0.0017 0.2726; 0.7642 0.2649 0.5295; 0.7330 0.4982 0.2775; 0.7470 0.5074 0.7779; 0.7499 0.7511 0.0308; 0.7606 0.7604 0.5285", "Hf": "0.9960 0.2614 0.7793; 0.2652 0.7593 0.5250; 0.4943 0.2462 0.2812; 0.4903 0.2670 0.7827; 0.5083 0.5156 0.0158; 0.7385 0.0097 0.7655; 0.7630 0.2452 0.0175", "O": "0.1622 0.1016 0.1301; 0.0772 0.1030 0.3694; 0.1765 0.1061 0.6178; 0.1078 0.1227 0.8738; 0.1047 0.3534 0.1444; 0.1338 0.3556 0.4079; 0.1139 0.3680 0.6546; 0.1401 0.3648 0.8986; 0.1645 0.6006 0.0954; 0.0777 0.6118 0.3770; 0.1626 0.6223 0.6346; 0.0749 0.5889 0.8620; 0.1169 0.8481 0.1593; 0.1414 0.8662 0.4067; 0.1130 0.8726 0.6468; 0.1374 0.8543 0.8913; 0.4061 0.1711 0.1164; 0.3343 0.1434 0.3718; 0.4294 0.1569 0.6225; 0.3511 0.1341 0.8682; 0.3971 0.3800 0.3977; 0.3602 0.3931 0.6546; 0.3866 0.3852 0.9170; 0.4090 0.6440 0.1284; 0.3403 0.6548 0.3821; 0.4188 0.6483 0.6256; 0.3430 0.6414 0.8765; 0.3601 0.8987 0.1498; 0.3920 0.8918 0.4030; 0.3621 0.8901 0.6512; 0.3989 0.8861 0.9020; 0.6498 0.1290 0.1339; 0.5837 0.1003 0.3708; 0.6708 0.1122 0.6159; 0.6008 0.1327 0.8790; 0.5594 0.3925 0.1608; 0.6431 0.3610 0.3999; 0.6114 0.3720 0.6552; 0.6437 0.3855 0.9062; 0.6569 0.6150 0.1275; 0.5797 0.6055 0.3744; 0.6665 0.6133 0.6260; 0.5994 0.6321 0.8811; 0.6011 0.8768 0.1481; 0.6436 0.8646 0.3987; 0.6109 0.8742 0.6525; 0.6639 0.8909 0.9058; 0.8950 0.1444 0.1344; 0.8304 0.1453 0.3812; 0.9225 0.1504 0.6267; 0.8524 0.1281 0.8771; 0.8382 0.3844 0.1473; 0.8887 0.3910 0.3992; 0.8633 0.3918 0.6550; 0.8909 0.3820 0.9012; 0.9102 0.6388 0.1258; 0.8210 0.6511 0.3690; 0.9143 0.6421 0.6092; 0.8425 0.6727 0.8671; 0.8497 0.8802 0.1451; 0.8915 0.8890 0.4058; 0.8658 0.8863 0.6735"}}, "run_times": ["tighter r²SCAN+rVV10 relaxations of the phases in our DFT code, 12 runs (94 atoms): 56 to 167 s each on 8 vCPUs (AMD EPYC 9755, Intel Xeon Platinum 8124M).", "one route's r²SCAN+rVV10 relaxations and elastic bands in our DFT code, with starts and steps from PET-MAD, 3 runs (94 atoms): 594 to 2,312 s each on 8 vCPUs (AMD EPYC 9755).", "a search for paths with PET-MAD, and its r²SCAN+rVV10 saddles in our DFT code, 2 runs (94 atoms): 769 to 961 s each on 16 vCPUs (Intel Xeon 6975P-C).", "r²SCAN+rVV10 single points in our DFT code, with a search for lower electronic states and Bader charges (94 atoms): 1,942 s on 8 vCPUs (AMD EPYC 9755).", "the phases, bands and saddle relaxed again in r²SCAN, in our DFT code, with steps from PET-MAD (94 atoms): 1,479 s on 8 vCPUs (AMD EPYC 9755).", "tighter r²SCAN relaxations of the phases in our DFT code (94 atoms): 271 s on 8 vCPUs (AMD EPYC 9755).", "r²SCAN single points in our DFT code, with a search for lower electronic states (94 atoms): 652 s on 8 vCPUs (AMD EPYC 9755).", "the phases, bands and saddle relaxed again in PBEsol, in our DFT code, with steps from PET-MAD (94 atoms): 987 s on 8 vCPUs (AMD EPYC 9755).", "tighter PBEsol relaxations of the phases in our DFT code (94 atoms): 165 s on 8 vCPUs (AMD EPYC 9755).", "PBEsol single points in our DFT code, with a search for lower electronic states (94 atoms): 189 s on 8 vCPUs (Intel Xeon 6975P-C).", "the phases, bands and saddle relaxed again in LDA, in our DFT code, with steps from PET-MAD (94 atoms): 1,181 s on 8 vCPUs (AMD EPYC 9755).", "tighter LDA relaxations of the phases in our DFT code (94 atoms): 145 s on 8 vCPUs (AMD EPYC 9755).", "LDA single points in our DFT code, with a search for lower electronic states (94 atoms): 127 s on 8 vCPUs (AMD EPYC 9755).", "HSE06 single points in our DFT code, with a search for lower electronic states (94 atoms): 62 s on one H100.", "r²SCAN+rVV10 single points in our DFT code, with a search for lower electronic states and Berry phases (94 atoms): 2,412 s on 8 vCPUs (AMD EPYC 9755).", "r²SCAN single points in our DFT code, with a search for lower electronic states and Berry phases (94 atoms): 2,134 s on 8 vCPUs (AMD EPYC 9755).", "PBEsol single points in our DFT code, with a search for lower electronic states and Berry phases (94 atoms): 483 s on 8 vCPUs (AMD EPYC 9755).", "LDA single points in our DFT code, with a search for lower electronic states and Berry phases (94 atoms): 496 s on 8 vCPUs (AMD EPYC 9755).", "r²SCAN+rVV10 single points in our DFT code, with a search for lower electronic states, 2 runs (94 atoms): 188 to 276 s each on 8 vCPUs (AMD EPYC 9755)."]}